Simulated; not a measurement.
{"formula": "Ba4CePu3O12", "space_group": "Im-3m", "property": "refractive index and optical absorption", "method": {"name": "r²SCAN by independent particles, moved to HSE06's gap, without excitons, local fields, phonons or spin–orbit coupling", "program": "dft", "known_error": "In our test on PbTe, whose gap spin–orbit coupling nearly closes, this method falsely made it a solar cell of 28% efficiency."}, "notes": ["Spin–orbit coupling, which is left out, splits a partly filled f shell, and may change the gap and this spectrum markedly.", "The onsets share the error of HSE06's gap. We have no test on such magnets, and in our tests on four magnetic dioxides of actinides HSE06 missed the measured gap by 0.3 eV on average.", "The remaining notes are on the crystal's structure and ground state.", "A partly filled 5f shell has several states in r²SCAN, and a calculation can end in one that is up to 0.1 eV per atom above the lowest, with another gap and another ranking of the magnetic orders.", "r²SCAN puts the filled 5f levels of plutonium too high and the empty ones too low, so the real gap may be much wider than r²SCAN's, as it was by 1.5 to 2 eV in our tests of three dioxides.", "The ground state's band edges weren't searched for again with spin–orbit coupling, so its gap with that may be too wide. The ground state's two gaps alone don't show whether spin–orbit coupling has inverted the bands.", "With spin–orbit coupling a gap in r²SCAN is usually too narrow, unless the bands are inverted, so it needn't be nearer the real one than the gap without.", "r²SCAN can choose the wrong magnetic order, or give one to a crystal that really has none."], "caution": "Some of these results are doubtful; see the notes after them.", "structure": {"cell": {"a": 8.809}, "sites": [["Ba", "8c", 0.25, 0.25, 0.25], ["Ce", "2a", 0, 0, 0], ["Pu", "6b", 0, 0.5, 0.5], ["O", "12d", 0.25, 0, 0.5], ["O", "12e", 0.2522, 0, 0]], "relaxed_in": "r²SCAN", "starting_structure": "a calculated one from the Alexandria database"}, "values": {"refractive_index_at_long_wavelengths": 2.02, "electronic_permittivity": 4.09, "refractive_index_at_589_nm": 2.07, "abbe_number": 27, "onset_of_direct_absorption_at_1_per_μm_eV": 3.7, "onset_above_band_gap_eV": 0.6, "onset_of_direct_absorption_at_10_per_μm_eV": 3.74, "direct_absorption_at_589_nm_per_μm": 0, "efficiency_of_an_ideal_solar_cell_0.5_μm_thick_by_direct_absorption_percent": 0.6}, "ground_state": {"method": "r²SCAN", "program": "dft", "energy_above_hull_meV_per_atom": 46, "magnetic_order": "antiferromagnetic"}, "notes_on_the_results": {"notes": ["Spin–orbit coupling takes much of r²SCAN's gap, so this spectrum, which lacks it, may be far from the real one.", "Every transition is moved up by 2.56 eV, which makes the least direct gap 3.12 eV, as in HSE06. The band gap in HSE06 is 3.09 eV, and without phonons nothing is absorbed between the two. The calculated cell, of 40 atoms, is nearly 8 copies of a smaller one, whose bands it folds together, so the least direct gap here may be an indirect gap of that smaller cell.", "The transition across r²SCAN's least direct gap is forbidden or nearly so: its Kane energy 2|p|²/m is under 0.01 eV. The first transition at that point whose mean Kane energy is 1 eV or more lies 2.67 eV higher.", "Direct absorption that is under 1 per μm, but can still matter in a thick piece, begins at the least direct gap of 3.12 eV.", "Up to 10 eV, the mean ε₂, smoothed by 0.1 eV, has peaks of 2.2 at 3.9 eV and 4.5 at 7.2 eV.", "Sunlight (AM1.5G) offers 1.4 mA/cm² above the band gap of 3.09 eV, of which a film 500 nm thick on a mirror, with no reflection at its front, absorbs 0.3. With only the radiative loss of a perfect absorber with that gap, a film's efficiency would be 0.6%. That is as uncertain as the absorption near the edge.", "The shift exceeds the gap that it corrects, so the strength of the absorption near the edge is uncertain. Where that absorption is strong, the index is uncertain too, even at long wavelengths. In a magnet one shift for all transitions is crude, and those within an ion's own shell, which colour many such crystals, are missing. With Pu, spin–orbit coupling could lower the edge by anything from almost nothing to about 1.2 eV, and no value from this spectrum is corrected for that. If p, d or f levels of Pu form a band edge, spin–orbit coupling mixes them, which can brighten a weak or forbidden transition, though not one that parity forbids. r²SCAN misplaces the f levels of Ce and Pu, so the transitions from or to them are unreliable.", "The remaining notes are on the crystal's structure and ground state.", "The ground state's moments on plutonium are the spins alone, without the orbital moments that spin–orbit coupling brings. The real moments on plutonium, and their order, may be quite different, or they may vanish."]}, "run_times": {"this_property": ["HSE06 single point with band energies, 2 runs (40 atoms, 3×3×3 k-mesh, bands at 3 k-points, spin-polarised): 9.8 to 10 min each on 32 vCPUs (Intel Xeon).", "PBEsol+U single point, 2 runs (40 atoms, 4 k-points, spin-polarised): 45 to 46 s each on 4 vCPUs (Intel Xeon).", "PBEsol+U search for the lowest filling of the orbitals (40 atoms, 4 k-points, spin-polarised, light settings): 4.6 min on 4 vCPUs (Intel Xeon).", "r²SCAN single point with independent-particle optics, 2 runs (40 atoms, 54 k-points, spin-polarised): 48 s (1 k-point for the optics, 190 empty bands) and 28 min (273 empty bands, k·p interpolation between the k-points) on 16 vCPUs.", "Together these used 19 vCPU-hours."]}}